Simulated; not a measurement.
{"formula": "Y5Ru2", "space_group": "C2/c", "property": "surface energy and work function", "of": {"face": "(0 0 1)", "termination": "Ru, with Y at 0.09 Å beneath it as cut"}, "method": {"name": "r²SCAN on a slab", "program": "dft", "known_error": "In our r²SCAN tests, work functions were 0.2 eV too low on average and up to 0.7 (37 faces of 16 crystals), and five elements' mean surface energies within 21% of measurement; compounds' are untested."}, "notes": ["The surface stress is rough: in our test on one face of a metal, it went from 0.8 to 1.9 N/m with the mesh and the thickness.", "The cut breaks 11.9 Y–Ru (2.78 to 2.92 Å) and 11.9 Y–Y (3.55 to 3.66 Å) bonds per nm², for the two new faces together.", "The slab is bare and stoichiometric. A learned potential (PET-OMat) chose its cut and starting positions, from which r²SCAN relaxed it. A reconstruction may have been missed, and no other thickness was tried."], "values": {"surface_energy_J_per_m2": 1.33, "work_function_eV": 3.21, "tensile_surface_stress_averaged_over_directions_N_per_m": 0.8, "outer_atoms_move_out_from_slab_middle_A": {"Ru": -0.28}}, "structure": {"cell": {"a": 15.847, "b": 6.387, "c": 7.271, "beta": 97.19}, "sites": [["Y", "4e", 0, 0.0766, 0.25], ["Y", "8f", 0.0935, 0.3905, 0.9114], ["Y", "8f", 0.2156, 0.0759, 0.3154], ["Ru", "8f", 0.1113, 0.2164, 0.5767]], "relaxed_in": "r²SCAN", "starting_structure": "a calculated one from the Materials Project", "slab": {"atoms": 28, "thickness_A": 14.4, "surface_cell": {"a": 6.39, "b": 8.54, "gamma": 68.0}}}, "ground_state": {"method": "r²SCAN", "program": "dft", "energy_above_hull_meV_per_atom": 0, "magnetic_order": "none"}, "run_times": {"this_property": ["The learned potential PET-OMat, first guess at the structure, which DFT may not use (14 atoms): 15 s on 4 vCPUs (AMD EPYC).", "The learned potential PET-OMat, screening and relaxations of candidate slabs, 3 runs (at most 112 atoms): from 41 s (1 face) to 3.6 min (15 faces) on 16 vCPUs (Intel Xeon), summing to 5.0 min.", "r²SCAN relaxation in a fixed cell, 3 runs (28 atoms, cell with vacuum): from 49 s (30 k-points, 5 steps) to 70 s (25 k-points, 6 steps) on 16 vCPUs (AMD EPYC), summing to 2.9 min.", "r²SCAN single point, 6 runs: from 38 s (28 atoms, 72 k-points, cell with vacuum) to 74 s (28 atoms, 56 k-points, cell with vacuum) on 16 vCPUs (AMD EPYC), summing to 5.3 min.", "Together these used 3.5 vCPU-hours.", "These runs were for 3 cuts of its faces together."]}}